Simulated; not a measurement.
{"formula": "CrHfVO6", "space_group": "P4_2nm", "property": "magnetic ordering temperature, exchange couplings and magnons", "method": {"name": "r²SCAN+U (U = 1 eV on Cr and 1 eV on V) fit to collinear orders' energies, with a classical Monte Carlo", "program": "The DFT code and UppASD 6.0.2", "known_error": "On oxides and fluorides with a U it was mostly too low, and came within a quarter of the measured ordering temperature for 7 of 9 in our first test but only 1 of 11 in a second, where it gave 0.1 to 2 times the measured one, and it was far too high for a ferromagnetic iodide."}, "notes": ["The couplings are from the energies of collinear orders, with the relaxed crystal held. 14 runs were made, in cells of up to 36 atoms. The k-meshes have 50 to 100 points.", "The Curie–Weiss temperature is much rougher than an ordering temperature, and can have the wrong sign where couplings compete.", "A coupling's neighbours are the number of such pairs that an atom of its first site has, on average.", "With the same couplings, quantum spins S would have mean-field and Curie–Weiss temperatures (S + 1)/S times as large as these classical ones.", "With a U the couplings and magnons may still be too strong. Classical spins order too low, which can hide that in the temperature.", "The values leave out spin–orbit coupling.", "The remaining notes are on the crystal's structure and ground state.", "In our tests on oxides, the gap in r²SCAN with a U missed measured ones by 0.5 eV on average, and was about as often too wide as too narrow.", "r²SCAN+U can choose the wrong magnetic order, or give one to a crystal that really has none."], "structure": {"cell": {"a": 4.622, "c": 8.989}, "sites": [["Cr", "2a", 0, 0, 0], ["Hf", "2a", 0, 0, 0.3298], ["V", "2a", 0, 0, 0.6632], ["O", "4c", 0.1838, 0.1838, 0.8286], ["O", "4c", 0.1962, 0.1962, 0.5178], ["O", "4c", 0.2081, 0.2081, 0.1627]], "relaxed_in": "r²SCAN+U (U = 1 eV on Cr and 1 eV on V)", "starting_structure": "a calculated one from the Alexandria database"}, "values": {"curie_temperature_K": 37, "mean_field_temperature_K": 47, "curie_weiss_temperature_K": 47, "model_keeps_the_order": true, "magnon_bandwidth_meV": 13, "spin_wave_stiffness_meV_Å2": 39, "exchange_stiffness_pJ_per_m": 0.49, "mean_spins_with_what_they_induce_μB": {"Cr": 3.0}, "chief_couplings": [{"pair": "Cr–Cr", "distance_Å": 4.62, "neighbours": 4, "J_meV": 0.21}, {"pair": "Cr–Cr", "distance_Å": 5.56, "neighbours": 4, "J_meV": 2.0}, {"pair": "Cr–Cr", "distance_Å": 5.56, "neighbours": 4, "J_meV": 0.47}, {"pair": "Cr–Cr", "distance_Å": 6.54, "neighbours": 2, "J_meV": 0.55}, {"pair": "Cr–Cr", "distance_Å": 8.99, "neighbours": 2, "J_meV": 0.18}]}, "ground_state": {"method": "r²SCAN+U", "program": "dft", "energy_above_hull_meV_per_atom": 95, "magnetic_order": "ferromagnetic"}, "notes_on_the_results": {"notes": ["They are fitted to E = −Σ J e·e over pairs of unit vectors, so a positive J favours parallel spins. There are 5 couplings, out to 9.0 Å, which take in those of longer bonds. The fit has no separate term for 3 bonds within that reach, the shortest at 6.54 Å, so their couplings are either missing or taken in by others. The fit misses the energies by 0.04 meV per spin, where those energies span 9.9 meV per spin.", "All of one atom's couplings add up to: Cr +12.2 meV.", "In the model this order is stable against every small turn, so no spiral, canting or other order lies lower.", "The magnons are from linear spin-wave theory without anisotropy. Their stiffness is the geometric mean of three principal values that run from 28 to 76 meV Å²."]}, "run_times": {"this_property": ["r²SCAN+U single point, 2 runs (18 atoms, 100 k-points, spin-polarised): 25 to 49 s each on 4 vCPUs (AMD EPYC).", "r²SCAN+U single point, 12 runs (36 atoms, spin-polarised): from 14 s (50 k-points) to 49 s (60 k-points) on 16 vCPUs (AMD EPYC), summing to 6.1 min.", "UppASD, classical Heisenberg Monte Carlo temperature scan with the model's ground state and spin waves (2 spins and 16 couplings per cell, supercells of some thousands of spins): 26 s on 16 vCPUs (AMD EPYC).", "Together these used 1.8 vCPU-hours."]}}